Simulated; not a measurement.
{"formula": "Ba3ZnNb2O9", "space_group": "P-3m1", "property": "point defect", "of": {"defect": "Zn vacancy"}, "method": {"name": "r²SCAN supercell at one k-point, searched from several starting structures in PBEsol, corrected for its size, and set against HSE06's band edges", "program": "VASP 6.6.1, with our DFT code for the band edges and the permittivity, and pydefect 0.10.1 for the correction"}, "notes": ["Charges from +4 to −2 were calculated, in a supercell of 90 atoms whose images lie 10.0 Å apart. There, at one mean-value k-point, away from Γ, VASP relaxed 37 defect structures with PBEsol, and then, with r²SCAN, the best at each charge that the defect held. A relaxation stops, often at its first step in the second functional, once it is predicted to gain under 4 meV more in the first or 8 meV in the second, and that gain is counted. One that runs out of steps may have up to 50 meV left. The size correction (after Kumagai and Oba) uses a static permittivity of 36 to 60 by axis.", "At a charge of 0 or above, the vacancy's holes can bond the anions around it in many ways. So further starting structures brought those anions together, or moved one towards the empty site. The most promising new structures, if any, were also relaxed in r²SCAN, and count where it finds them clearly lower. A still lower one isn't ruled out.", "The remaining notes are on the crystal's structure and ground state.", "In a wide-gap oxide of Ti, V, Nb, Ta, Mo or W, the gap in r²SCAN is typically 0 to 15% below the measured edge of absorption, by our tests."], "caution": "Some of these results are doubtful; see the notes after them.", "structure": {"cell": {"a": 5.789, "c": 7.11}, "sites": [["Ba", "1a", 0, 0, 0], ["Ba", "2d", "1/3", "2/3", 0.3352], ["Zn", "1b", 0, 0, 0.5], ["Nb", "2d", "1/3", "2/3", 0.8227], ["O", "3e", 0.5, 0, 0], ["O", "6i", 0.1722, 0.8278, 0.6757]], "relaxed_in": "r²SCAN", "starting_structure": "a calculated one from the Materials Project"}, "values": {"host_band_gap_eV": 4.35, "stable_charges": null, "transition_levels": [{"charges": "+4/+3", "above_valence_band_eV": null, "below_conduction_band_eV": null}, {"charges": "+3/+2", "above_valence_band_eV": null, "below_conduction_band_eV": null}, {"charges": "+2/-2", "above_valence_band_eV": null, "below_conduction_band_eV": null}], "formation_energy_with_fermi_level_at_valence_band_top_eV": {"+4": null, "+3": null, "+2": null, "+1": 2.43, "-2": 5.56}, "formation_energy_with_fermi_level_in_mid_gap_eV": 1.21, "growth_for_these_energies": {"favours_the_defect": "most", "chemical_potentials_from_elements_at_0_K_eV": {"Zn": -2.71}, "in_equilibrium_with": ["O₂ gas at 1000 K and 1 bar", "solid Ba₈ZnNb₆O₂₄ (structure by analogy)", "solid Ba₄Nb₂O₉ from the Materials Project"]}, "opposite_growth": {"chemical_potentials_from_elements_at_0_K_eV": {"Zn": 0.0}, "in_equilibrium_with": ["elemental Zn"], "adds_to_formation_energy_eV": 2.71}, "unpaired_electrons": {"+4": null, "+3": null, "+2": null, "-2": 0}}, "ground_state": {"method": "r²SCAN", "program": "our DFT code", "energy_above_hull_meV_per_atom": 0, "magnetic_order": "none"}, "notes_on_the_results": {"notes": ["Aligned by the mean electrostatic potential, HSE06's valence-band top lies 0.75 eV below r²SCAN's, and its conduction-band bottom 0.31 eV above r²SCAN's, whose gap is 3.29 eV with the supercell's settings. Unless it is said below, a deep level stays put while those edges move, so its depth changes by that edge's shift.", "At a charge of −2, its 6 nearest O (at first 2.13 Å away) move about 0.1 Å outwards. At a charge of +3, with one unpaired electron and 89% of the atoms' spin on three O, one O atom nearby moves 1.7 Å towards the site, and then has 2 O at 1.36 Å. At a charge of +4, one O atom nearby moves 1.4 Å towards the site, and then has 2 O at 1.40 to 1.66 Å, while one other O atom moves 1.4 Å towards the site, and 4 atoms have between them formed 2 O–O bonds of 1.40 Å.", "Where this defect's charge is +4, +3, +2 or +1, an atom has left its site, or a carrier lies some way off, so the defect has no clear centre. The size correction's point charge is then put at whichever of several places, among the defect's parts, makes the correction largest. One point charge describes so extended a defect only roughly, so those energies and their levels are less sure.", "The closed shell at a charge of +2 came out unstable beside a stable open one, from whose structure it wasn't started. So a lower form or spin of it may have been missed, and its energy and levels aren't settled. With the Fermi level at the valence-band top, Nb on Zn's site and a distant vacancy of Nb together cost 4.4 eV less, so there this vacancy may turn into such a pair.", "These numbers aren't settled, and are only for information. The charges that came out stable are +4, +3 and −2.", "With the Fermi level at the valence-band top, the formation energy is 4.45 eV at a charge of 0 and 4.89 eV at −1. By these runs those charges are never stable.", "O₂ is taken as no richer than at 1000 K and 1 bar, and all else is at 0 K. With the Fermi level near enough to the valence-band top, or less than 1.57 eV below the conduction-band bottom, its energy is below zero, so it would form until it had pushed the Fermi level back.", "The level (+4/+3) lies inside r²SCAN's own valence band, and would leave the gap if it moved with that edge to HSE06's. By this method, the last hole at a charge of +4 is bound hardly more deeply, if at all, than one that traps itself in the perfect crystal, which gains 0.48 eV with its self-interaction avoided. So it may belong or pass to the host, and that charge may not be stable. Only the nearest neighbours are listed, so longer bonds may be left out. In such a compound of Nb, HSE06's gap may be too wide as well as too narrow, and the levels' depths err with it. The edges' error also passes into the formation energies of charged states, and of those with a shallow or localised carrier.", "Separate calculations, on this crystal or similar ones, suggest that, at a charge of +4, +3 or +2, the vacancy may have a lower structure than this search found, in which an atom of another element has left its own site for the empty one. So the values that this is estimated to change most aren't given, and others may be off by some tenths of an eV. The other values and notes are for the structures that were found, which may persist behind a barrier that wasn't calculated.", "At one or more charges, the potentials at the distant atoms, on which the correction for the supercell's size is aligned, disagree among themselves. So that correction is unusually uncertain there, and the values that it's likeliest to spoil aren't given."], "on_the_method": {"known_error": "This sort of defect wasn't checked systematically, but donors' levels deeper than 0.1 eV were 0.4 eV from measured ones on average, and anion vacancies' 0.6 eV; formation energies were 0.5 eV off for Schottky and Frenkel pairs, nearly all in halides, and a like calculation of neutral oxygen vacancies was 0.8 eV off."}}, "run_times": {"this_property": ["Our DFT code, r²SCAN single point (15 atoms, 4×4×4 k-mesh): 7 s on 4 vCPUs (AMD EPYC).", "Our DFT code, HSE06 single point with band energies (15 atoms, 36 k-points, bands at 2 k-points): 39 s on 16 vCPUs (AMD EPYC).", "Our DFT code, r²SCAN single point with band energies (15 atoms, 100 k-points, bands at 4 k-points): 12 s on 4 vCPUs (AMD EPYC).", "Our DFT code, r²SCAN DFPT Γ-point phonons, permittivity and Born charges with their ground state (15 atoms, 4×4×4 k-mesh, further k-points of its own for the field's response): 24 s on 16 vCPUs (AMD EPYC).", "pydefect, finite-size charge corrections, 47 runs: 1 to 7 s each on 4 vCPUs, summing to 2.1 min.", "Its runs, timed or not, include those on the perfect crystal, and any on an element, but not those behind its hull of competing phases."]}}